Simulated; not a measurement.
{"formula": "Th3N4", "space_group": "R-3m", "property": "relaxed structure and ground state", "method": {"name": "AM05", "program": "VASP 6.6.1", "in_general": "The crystal is relaxed with density functional theory in VASP, a plane-wave PAW code, using AM05, a GGA functional, with spin. DFT starts from a learned potential's guess (PET-MAD or PET-OMat) where that lies near the starting structure, and from the starting structure too where the guess goes far. A few collinear magnetic orders are tried wherever a moment survives, and the relaxation keeps the starting symmetry unless such an order lowers it. All this is at 0 K, for perfectly ordered crystals, without zero-point energy, spin–orbit coupling, a Hubbard U or long-range dispersion forces. VASP gives the energies, forces and stresses, and our own optimiser moves the atoms and the cell, with the stress corrected for the finite cutoff.", "caveats": ["H₂ and N₂ may have been run in smaller boxes in this functional, which moves their energies by about 4 and 3 meV per atom."]}, "notes": ["Thorium has no stable isotope, so this crystal is radioactive."], "structure": {"cell": {"a": 3.854, "c": 26.963}, "sites": [["Th", "3a", 0, 0, 0], ["Th", "6c", 0, 0, 0.2222], ["N", "6c", 0, 0, 0.1325], ["N", "6c", 0, 0, 0.377]], "relaxed_in": "AM05", "starting_structure": "a measured one from the Crystallography Open Database", "before_relaxation": {"space_group": "R-3m", "cell": {"a": 3.875, "c": 27.39}, "sites": [["Th", "3a", 0, 0, 0], ["Th", "6c", 0, 0, 0.2221], ["N", "6c", 0, 0, 0.132], ["N", "6c", 0, 0, 0.3766]]}}, "values": {"volume_Å3_per_atom": 16.52, "density_g_per_cm3": 10.8, "formation_energy_eV_per_atom": -1.581, "band_gap_eV": 1.34, "least_direct_gap_eV": 1.82, "magnetic_order": "none"}, "measured": ["Measured at an unlisted temperature: a = 3.875 Å and c = 27.390 Å (Bowman and Arnold, Acta Crystallographica B 27, 243, 1971; COD 2107066). The relaxed volume is 2.6% smaller. In the measured cell, the relaxed fractional coordinates put every atom within 0.02 Å of its measured place."], "notes_on_the_results": {"notes": ["Relaxed Th₃N₄: space group R-3m, 7 atoms in the primitive cell, 16.52 Å³ per atom, 10.80 g/cm³", "Neighbours: Th1 has 6 N at 2.52 Å and 12 Th (6 at 3.73 and 6 at 3.85 Å) [ThN₆ octahedron, angles 80 to 100°]. Th2 has 7 N (3 at 2.30, 1 at 2.42 and 3 at 2.87 Å) and 12 Th (6 at 3.73 and 6 at 3.85 Å). N1 has 4 Th (3 at 2.30 and 1 at 2.42 Å). N2 has 6 Th (3 at 2.52 and 3 at 2.87 Å).", "Formation energy: −1.581 eV per atom, from fcc Th (space group Fm-3m) and N₂ molecules.", "Magnetism: no moments survive from a start with parallel spins.", "Band gap (AM05): 1.34 eV, indirect, from a point near k = (0.34, 0.34, 0) to the zone-boundary point k = (0, 0.5, 1). The least direct gap is 1.82 eV, at a point near k = (0.27, 0.36, 1). Here k is in the reciprocal axes of the conventional cell."]}, "run_times": {"this_calculation": ["VASP, AM05 single point, 2 runs (7 atoms): 21 s (49 k-points, spin-polarised, light settings) and 37 s (242 k-points) on 16 vCPUs.", "The learned potential PET-OMat, finite-difference Hessian to precondition DFT's relaxation (7 atoms): 6 s on 4 vCPUs (Intel Xeon).", "VASP, AM05 relaxation (7 atoms, 49 k-points, 4 steps): 87 s on 16 vCPUs (AMD EPYC).", "VASP, AM05 single point with band energies (7 atoms, 100 k-points, bands at 112 k-points): 54 s on 16 vCPUs (Intel Xeon).", "Together these used 53 vCPU-minutes."]}}